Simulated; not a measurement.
{"material": "amorphous Al₃₈Zr₃₅Si₂₇ oxide", "family": "optical oxide films and glasses", "design": {"base": "Al", "second": "Zr", "second_percent": 35, "third": "Si", "third_percent": 27, "fourth": null, "fourth_percent": 0}, "nominal_atomic_percent": {"Al": 13.52, "O": 64.41, "Si": 9.61, "Zr": 12.46}, "method": "The learned potential PET-MAD-S 1.6 cooled 6 melts of about 103 atoms (starting temperature 3700 to 4400 K) at 81 to 97 K/ps, with its pressure corrected to DFT's, to 45% of their starting temperature, and then to 300 K in a few ps. r²SCAN+rVV10 then relaxed each glass's atoms and volume at 0 K. Springs kept the hot anions from pairing. So fast a quench leaves more disorder than a real glass has, and the composition may really crystallise or unmix. VASP then calculated the cells in r²SCAN+rVV10 at one k-point, without spin. A cell counts as relaxed if no force is over 0.15 eV/Å. A learned potential proposes how the ions follow a strain or a field, and directions in which it slides are pinned. That can leave one cell's modulus a fifth too high. The moduli are Voigt's averages, an upper bound. Neighbours are counted within 1.32 times the cation's usual distance to its three nearest anions, and their means are over the cations. The mean bond length averages each kind of bond's median. The formation energy is from the elements' crystals and molecules, whose runs had their own cutoff and k-meshes, with no correction. The electrons' responses are plain r²SCAN's. The spectrum is of independent electrons on a finer mesh, with the empty bands raised by HSE06's shift. Tauc's line is fitted where α is 30,000 to 200,000 per cm, and no gap is given where it ends well below the cells' lowest transitions. The index is at 633 nm, from ε∞ in a finite field, with that spectrum's dispersion.", "check_against_measurements": {"summary": "Against measurements on dense films and bulk glasses of oxides and oxynitrides, this method's mean error, and its root-mean-square error in a change, were: density 1% low and 5% (45 cases); Young's modulus 18% low and 21% (29 cases); index 1% high and 3% (34 cases); dielectric constant κ 3% low and 37% (76 cases); Tauc gap 13% low and 23% (31 cases, and 1 with no value). Over amorphous materials of all sorts, they were 1% high and 2% for 50 bond lengths, and 1% high and 13% for 53 coordination numbers. No formation energy or thermal conductivity was compared.", "properties": {"density": {"bar": "met", "least_change_taken_as_resolved": "12%"}, "Young's modulus": {"bar": "missed, with an error in a change of 21% (23% among films), against a bar of 11% and 64% for predicting no change", "least_change_taken_as_resolved": "26%"}, "refractive index": {"bar": "missed, with an error in a change of 4.1% among films, against a bar of 3.5% and 19% for predicting no change", "least_change_taken_as_resolved": "7%"}, "dielectric constant κ": {"bar": "missed, with an error in a change of 37% (45% among films), against a bar of 15% and 90% for predicting no change", "least_change_taken_as_resolved": "57%"}, "Tauc gap": {"bar": "missed, with an error in a change of 23%, against a bar of 9% and 39% for predicting no change", "least_change_taken_as_resolved": "26%"}, "mean bond length": {"bar": "missed, with an error in a change of 2.7% among films, against a bar of 2% and 22% for predicting no change", "least_change_taken_as_resolved": "4%"}, "mean coordination number": {"bar": "missed, with an error in a change of 13% (15% among films), against a bar of 10% and 69% for predicting no change", "least_change_taken_as_resolved": "17%"}}}, "known_limit": "In the comparison with measurements, five of nine films with much La or Zr had a calculated κ of 1.6 to 1.8 times the measured one, though two of LaLuO₃ had a third too little. So a rise in κ that comes from adding either may not be real.", "density_g_per_cm3": {"mean": 3.79, "standard_error": 0.056, "cells": 6}, "youngs_modulus_gpa": {"mean": 106.926, "standard_error": 6.593, "cells": 6}, "refractive_index": {"mean": 1.816, "standard_error": 0.017, "cells": 4}, "static_dielectric_constant": {"mean": 11.069, "standard_error": 0.762, "cells": 4}, "tauc_gap_ev": {"mean": 5.472, "standard_error": 0.113, "cells": 4}, "mean_coordination": {"mean": 4.95, "standard_error": 0.046, "cells": 6}, "mean_bond_length_angstrom": {"mean": 1.906, "standard_error": 0.004, "cells": 6}, "formation_energy_ev_per_atom": {"mean": -3.274, "standard_error": 0.009, "cells": 6}, "reuss_lower_bound_on_youngs_modulus_gpa": 93.035, "neighbours": {"Al": {"O": {"number": 4.512, "median_distance_angstrom": 1.8}}, "O": {"Al": {"number": 0.952, "median_distance_angstrom": 1.8}, "Si": {"number": 0.593, "median_distance_angstrom": 1.626}, "Zr": {"number": 1.191, "median_distance_angstrom": 2.131}}, "Si": {"O": {"number": 4.0, "median_distance_angstrom": 1.626}}, "Zr": {"O": {"number": 6.156, "median_distance_angstrom": 2.131}}}, "spectrum": {"note": "Near and below the gap it includes the defect states that so fast a quench leaves.", "photon_energy_ev": [4.5, 5.0, 5.5, 6.0, 6.5, 7.0, 7.5, 8.0, 8.5], "epsilon_2": [0.0, 0.003, 0.057, 0.269, 0.858, 1.68, 2.36, 2.725, 2.851]}, "notes_on_the_results": {"remarks": ["HSE06's highest filled and lowest empty levels at Γ, which may be a defect's, lie 4.91, 5.27, 5.54, 5.04 eV apart in the cells. It puts the six levels on each side of the gap 1.20 eV further apart, on average, than r²SCAN does.", "Tauc's line is fitted to the cells' mean r²SCAN spectrum of independent electrons, raised by that much, where α is 30,000 to 200,000 cm⁻¹. α first reaches 10,000 cm⁻¹ at 5.55 eV and 100,000 cm⁻¹ at 6.40 eV.", "The cells' own indices are 1.820, 1.778, 1.807, 1.860, and those cells' mean density is 3.777 g/cm³."]}, "run_times": ["melt and quench on the learned potential PET-MAD-S 1.6 (with VASP's single points, to correct its pressure), 6 runs (101 to 104 atoms): 5,518 to 9,767 s each on 4 vCPUs (AMD EPYC).", "r²SCAN+rVV10 relaxation in VASP, 6 runs (101 to 104 atoms): 254 to 1,478 s each on 16 vCPUs (AMD EPYC).", "r²SCAN response to a field in VASP, 4 runs (101 to 104 atoms): 679 to 2,104 s each on 16 vCPUs (AMD EPYC, Intel Xeon).", "r²SCAN+rVV10 force constants in VASP, 4 runs (101 to 104 atoms): 412 to 909 s each on 16 vCPUs (AMD EPYC).", "r²SCAN+rVV10 elastic constants in VASP, 6 runs (101 to 104 atoms): 850 to 2,425 s each on 16 vCPUs (AMD EPYC, Intel Xeon).", "HSE06 levels in VASP, 4 runs (101 to 104 atoms): 140 to 198 s each on 16 vCPUs (AMD EPYC, Intel Xeon).", "r²SCAN optical spectrum in VASP, 4 runs (101 to 104 atoms): 480 to 804 s each on 16 vCPUs (AMD EPYC, Intel Xeon)."]}